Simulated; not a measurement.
{"formula": "RbK2YI6", "space_group": "R3", "property": "relaxed structure and formation energy", "method": {"name": "r²SCAN+rVV10", "program": "our DFT code"}, "notes": ["A learned potential took the relaxation's first steps, and DFT finished it. No distortion of lower symmetry was looked for, except any that an order of spins or orbitals brings, so the crystal may be unstable against one.", "The values with spin–orbit coupling rest on a further run, with no atom moved. All the others leave it out. In our tests on six compounds, our DFT code and VASP differed by 0.01 eV per atom on average in the coupling's effect on the formation energy.", "The hull is built from a list of measured and predicted phases of these elements, in the same method. Most of those were relaxed by a learned potential and then loosely by DFT, which in a few left the potential's cell as it was.", "In our tests the cohesive energies of 22 transition metals missed by 0.4 eV per atom on average, and a compound carries its elements' errors in proportion.", "A label such as K1 counts that element's sites, in the structure's order.", "The formation energy is relative to bcc Rb, bcc K, hcp Y (ferromagnetic in r²SCAN+rVV10, unlike the real metal; the moments lower that metal by about 40 meV per Y atom) and solid I₂.", "The gap of a halide in r²SCAN+rVV10 is typically 25 to 35% too narrow, by our tests.", "With spin–orbit coupling a gap in r²SCAN+rVV10 is usually too narrow, so it needn't be nearer the real one than the gap without."], "values": {"formation_energy_eV_per_atom": -1.644, "energy_above_hull_meV_per_atom": 40, "cohesive_energy_eV_per_atom": 3.22, "band_gap_eV": 3.98, "gap_is_direct": true, "least_direct_gap_eV": 3.98, "density_g_per_cm3": 3.55, "volume_Å3_per_atom": 47.4, "magnetic_order": "none", "formation_energy_with_spin_orbit_eV_per_atom": -1.628, "band_gap_with_spin_orbit_eV": 3.7, "least_direct_gap_with_spin_orbit_eV": 3.7, "dimensions_of_bonding": 3, "is_polar": true, "nearest_neighbours_Å": {"Y–I": 3.04, "K–I": 3.43, "Rb–I": 3.51}, "neighbours": {"Rb": "6 I (3 at 3.51 and 3 at 3.65 Å) [RbI₆ octahedron, angles 85 to 102°]", "K1": "6 I (3 at 3.43 and 3 at 3.57 Å) [KI₆ octahedron, angles 73 to 104°]", "K2": "6 I (3 at 3.49 and 3 at 3.57 Å) [KI₆ octahedron, angles 71 to 109°]", "Y": "6 I at 3.04 Å [YI₆ octahedron, angles 87 to 94°]", "I1": "1 Y at 3.04 Å, 2 K at 3.43 and 3.57 Å and 1 Rb at 3.51 Å", "I2": "1 Y at 3.04 Å, 2 K at 3.49 and 3.57 Å and 1 Rb at 3.65 Å"}, "lowest_mixture_of_other_formulas": [{"formula": "K2YI5", "space_group": "Pnma", "share_of_atoms": 0.533, "formation_energy_eV_per_atom": -1.67, "structure_is_by_analogy": true}, {"formula": "Rb3YI6", "space_group": "P4_2/m", "share_of_atoms": 0.333, "formation_energy_eV_per_atom": -1.706, "structure_is_by_analogy": true}, {"formula": "KI", "space_group": "Fm-3m", "share_of_atoms": 0.133, "formation_energy_eV_per_atom": -1.693, "structure_is_from": "the Materials Project"}], "energy_above_that_mixture_meV_per_atom": 40}, "structure": {"cell": {"a": 8.624, "c": 22.074}, "sites": [["Rb", "3a", 0, 0, 0], ["K", "3a", 0, 0, 0.1985], ["K", "3a", 0, 0, 0.7155], ["Y", "3a", 0, 0, 0.512], ["I", "9b", -0.0019, 0.7198, 0.5959], ["I", "9b", 0.0592, 0.3586, 0.1021]], "relaxed_in": "r²SCAN+rVV10", "before_relaxation": {"source": "a calculated one from the Alexandria database", "space_group": "R3", "cell": {"a": 8.759, "c": 23.033}, "sites": [["Rb", "3a", 0, 0, 0], ["K", "3a", 0, 0, 0.1982], ["K", "3a", 0, 0, 0.71], ["Y", "3a", 0, 0, 0.5101], ["I", "9b", 0.0046, 0.7256, 0.5913], ["I", "9b", 0.0584, 0.3612, 0.1038]]}}, "notes_on_the_results": {"notes": ["Another structure of this formula, one from the Materials Project in space group Fm-3m, lies 111 meV per atom above the crystal.", "No moments survive from a start with parallel spins.", "The band gap is direct, at Γ."], "on_the_method": {"known_error": "On compounds with a large volume per atom in our tests, it missed measured formation enthalpies by 0.06 eV per atom and volumes by 1.7% on average. Its competing phases and elements may have used any of our builds. Put on one zero, their energies agreed within 0.13 meV per atom in nine of ten, but about one magnetic run in fifty ended in another state."}}, "run_times": {"relaxation_and_ground_state": ["The learned potential PET-MAD, first guess at the structure, which DFT may not use (10 atoms): 18 s on 4 vCPUs (AMD EPYC).", "Our DFT code, r²SCAN+rVV10 single point, 2 runs (10 atoms): 8 s (16 k-points) and 34 s (25 k-points, spin-polarised) on 4 vCPUs (Intel Xeon).", "Our DFT code, r²SCAN+rVV10 relaxation, 2 runs (10 atoms): 5 s (25 k-points, 6 steps) and 15 s (98 k-points, 2 steps) on 16 vCPUs.", "Our DFT code, r²SCAN+rVV10 single point with band energies, 2 runs (10 atoms, 25 k-points): 5 s (bands at 26 k-points) and 6 s (bands at 43 k-points) on 16 vCPUs (AMD EPYC).", "Our DFT code, r²SCAN+rVV10+SOC single point with band energies, 2 runs (10 atoms, 16 k-points): 7 s (bands at 9 k-points) and 21 s (with a search for the band edges over many further k-points) on 16 vCPUs.", "Together these used 20 vCPU-minutes."]}}